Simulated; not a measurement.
{"formula": "Na2HgSnSe4", "space_group": "I-4", "property": "effective masses", "method": {"name": "r²SCAN+rVV10 without spin–orbit coupling or phonons, as the bare bands' conductivity masses, averaged over each edge's carriers at 300 K", "program": "The DFT code and BoltzTraP2 26.3.1", "known_error": "In our tests against HSE06 with spin–orbit coupling, r²SCAN's mean masses were 8% off for the electrons of 12 semiconductors and 13% off for the holes of nine, which were mostly too light."}, "notes": ["A carrier's mass is the harmonic mean over directions.", "The distance to the next band is the least at one k-point, among the states within 0.1 eV of the edge.", "Spin–orbit coupling on its heavy atoms can change the masses markedly.", "The remaining notes are on the crystal's structure and ground state.", "The gap in r²SCAN+rVV10 is typically 20 to 30% too narrow, by our tests."], "structure": {"cell": {"a": 6.822, "c": 10.253}, "sites": [["Na", "2a", 0, 0, 0], ["Na", "2c", 0, 0.5, 0.25], ["Hg", "2b", 0, 0, 0.5], ["Sn", "2d", 0, 0.5, 0.75], ["Se", "8g", 0.2161, 0.2647, 0.6243]], "relaxed_in": "r²SCAN+rVV10", "starting_structure": "a calculated one, made by putting other elements into a structure from the Materials Project or the Crystallography Open Database and relaxing it with the learned potential PET-OMat"}, "values": {"electron_mass_mₑ": 0.25, "electron_masses_by_direction_mₑ": {"in the ab plane": 0.25, "along c": 0.24}, "electron_density_of_states_mass_mₑ": 0.24, "effective_density_of_conduction_states_at_300_K_per_cm3": 2.9e+18, "conduction_bottom_at": "Γ", "distance_to_the_next_conduction_band_eV": 1.67, "hole_mass_mₑ": 0.79, "hole_masses_by_direction_mₑ": {"in the ab plane": 1.3, "along c": 0.46}, "hole_density_of_states_mass_mₑ": 0.8, "effective_density_of_valence_states_at_300_K_per_cm3": 1.8e+19, "valence_top_at": "Γ", "distance_to_the_next_valence_band_eV": 0.31}, "ground_state": {"method": "r²SCAN+rVV10", "program": "dft", "energy_above_hull_meV_per_atom": 45, "magnetic_order": "none"}, "run_times": {"this_property": ["r²SCAN+rVV10 single point with band energies, 2 runs (8 atoms, 4×4×4 k-mesh): 12 s (bands at 36 k-points) and 35 s (bands at 68 k-points) on 4 vCPUs.", "r²SCAN+rVV10 single point with band energies, 4 runs (8 atoms, 4×4×4 k-mesh): from 9 s (bands at 174 k-points) to 20 s (bands at 320 k-points) on 16 vCPUs, summing to 52 s.", "BoltzTraP2, band interpolation and Boltzmann transport (8 atoms, 4 bands, 433 irreducible k-points): 16 s on 4 vCPUs (Intel Xeon).", "Together these used 18 vCPU-minutes."]}}